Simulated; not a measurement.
{"formula": "Ca2Pd2Zn", "space_group": "C2/c", "property": "optical response and colour of a metal", "method": {"name": "r²SCAN", "program": "dft", "known_error": "In our tests on 21 metals, its reflectance near 633 nm missed the measured one by 4 percentage points in the median, but by 19 to 28 in copper, TiN and AuAl₂, and in an earlier test by 38 in VN."}, "notes": ["The spectrum is that of independent particles, without local fields or spin–orbit coupling. The free electrons' damping isn't calculated, but taken as 0.1 eV. The transitions between bands are smeared by 0.1 eV, and their lifetimes, which would smooth peaks and dips, are left out.", "A reflectance is a flat surface's at normal incidence, and the colour is that of its mirror reflection in daylight. They and ε are means over polarisations. The film is free-standing and has that mean ε, and the sunlight is AM1.5G. The sphere is far smaller than the wavelength, and a value for a range is a mean over photon energy.", "The lowest plasmon is taken as the first energy at which ε₁ rises through zero with an ε₂ under 2, or under 5 if that zero is sharp. The strongest peak of energy loss can lie far higher."], "caution": "The crystal's structure or ground state is in some doubt; see the notes after the results.", "values": {"unscreened_plasma_energy_of_free_electrons_eV": 4.1, "least_unscreened_plasma_energy_over_polarisations_eV": 3.45, "polarisation_of_plasmon_and_onset": "in the direction in which the crystal conducts best", "lowest_plasmon_eV": 7.29, "interband_onset_eV": null, "reflectance_percent": {"450 nm": 44, "550 nm": 56, "633 nm": 62, "650 nm": 62}, "permittivity_at_633_nm": {"ε1": -7.1, "ε2": 13}, "interband_ε2": {"0.5 eV": 65, "0.75 eV": 38, "1 eV": 27, "1.25 eV": 20, "1.5 eV": 16, "2 eV": 12, "3 eV": 7.4, "5 eV": 4.1}, "plasmonic_quality_−ε1/ε2_at_633_nm": 0.57, "colour_CIELAB": {"L*": 80, "a*": 2, "b*": 12, "C*": 12}, "sunlight_absorbed_by_an_opaque_piece_percent": 38, "daylight_through_a_10_nm_film_percent": 41, "width_of_hyperbolic_range_eV": 0.0, "absorption_of_a_small_sphere_in_water_um2_per_um3": {"400 to 700 nm": 29, "700 to 1350 nm": 6.3}, "mean_interband_ε2_from_800_to_2500_nm": 30}, "structure": {"cell": {"a": 9.914, "b": 5.624, "c": 7.864, "beta": 103.73}, "sites": [["Ca", "8f", 0.1495, 0.1374, 0.1493], ["Pd", "8f", 0.1295, 0.3664, 0.5047], ["Zn", "4e", 0, 0.6297, 0.25]], "relaxed_in": "r²SCAN", "starting_structure": "a calculated one from the Alexandria database"}, "ground_state": {"method": "r²SCAN", "program": "dft", "energy_above_hull_meV_per_atom": 9, "magnetic_order": "none"}, "notes_on_the_results": {"notes": ["The free electrons' plasma energy is 4.10 eV (4.9 at 17° from c, 3.8 at 30° from a and 3.4 along b). The plasmon is given for light polarised in the direction in which the crystal conducts best. With the transitions between bands, the lowest plasmon lies at 7.29 eV, where that polarisation's ε₁ rises through zero and ε₂, with the free electrons' part, is 1.8.", "Up to 8 eV, the mean ε₂ of the transitions between bands has a local peak of 6.3 at 4.5 eV. For light polarised in the direction in which the crystal conducts best, the ε₂ of the transitions between bands is already over 1 at 0.3 eV, the lowest energy that is looked at, so no onset is given. A clear window, in which it stays under 1 just above the plasmon, is looked for only where the plasmon lies under 5 eV.", "At 633 nm, by axis, ε is −11 + 10i at 22° from c, −5.5 + 13i along b and −5.2 + 15i at 36° from a. Depending on the polarisation, the reflectance runs from 57 to 69%, a contrast of 12 points.", "The absorption of a small sphere of it in water has no strong, clear peak between 0.5 and 5 eV, but rises to 107 μm² per μm³ by 5 eV. The sphere's plasmon needs ε₁ near −3.5 and a small ε₂.", "From 2.85 eV to 4.43 eV, ε₁ is negative for one polarisation and positive for another, and that is the widest of several such stretches. But to count as hyperbolic it has to be larger in size than ε₂ in both, and no such range is 0.05 eV wide. Within that stretch it comes nearest at 4.20 eV, where ε is −2.0 + 4.0i at 35° from a and 2.1 + 6.3i along b.", "The remaining notes are on the crystal's structure and ground state.", "The crystal lies 9 meV per atom above another structure of this formula, one built by analogy with a form of Ca₂MgPd₂, in space group Immm."]}, "run_times": {"this_property": ["r²SCAN single point with independent-particle optics (10 atoms, 300 k-points, 150-point k-mesh for the optics, 170 bands, k·p interpolation between the k-points): 73 s on 16 vCPUs (Intel Xeon)."]}}